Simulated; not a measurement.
{"series": "the O 1s line of O that is bonded to one Si and one Zr at an interface, from that of the amorphous SiO₂ there, by the stack", "what_changes": "the stack, and the atom's own place and strain", "about": "These values are gathered from the members' own records, and the series may have further members that aren't given here. A pair of members is compared in the methods that have both. The methods disagree on it if two put it in opposite orders, each by more than any stated margin, and it's otherwise too close to tell if one is within that margin. Signs are counted likewise. A percentage is null where the mean size is within the margin. Agreement between methods doesn't show that they're right.", "quantities": [{"quantity": "its shift, in eV", "methods_and_checks": ["XPS binding energies by ΔSCF in VASP 6.6.1, with plane waves to 420 eV and PAW potentials, in the screened hybrid HSE06, the meta-GGA r²SCAN and the GGA PBEsol, each self-consistent. A binding energy is the total energy with one core electron taken from one atom, less the ground state's, with the atoms held. The valence electrons relax about the hole. The hole is spherical and has no spin, and the other core electrons are frozen, so there are no multiplets, spin–orbit splittings, satellites or widths. The structures were relaxed beforehand in our DFT code's HSE06. The runs have the one k-point (¼, ¼, ¼). The electron leaves the cell, and the hole's periodic images are removed by this study's own solution of Komsa and Pasquarello's model, with the layers' calculated optical permittivities. That leaves a lone hole at its nearest interface, with the thick layer on each side going on for ever, and with any layer of under 8.5 Å between them as it is. No layer has free carriers. Each binding energy is calculated as a difference from the same line in a gas, and put on an absolute scale by the measured O 1s at 539.9 eV in H₂O (as given in Huang, J. Chem. Theory Comput., 20, 7990, 2024). A shift uses no measured value. The valence edge of Si is its bulk's, at the layer's middle in the clean stack, in each functional's own bands, and a crystal's includes spin–orbit coupling. Its distance from this cell's last filled level is our DFT code's, with r²SCAN's for PBEsol. A measurement from the Fermi level is higher by that level's height over the edge. Against measurements, this study's HSE06 values (r²SCAN's at metals) were off on average by 0.32 eV (28.4%) in 55 shifts of atoms at interfaces or defects (with the right sign in 50 of the 51 of 0.3 eV or more), 0.33 eV (12.1%) in 16 shifts between layers (with the right sign in 16 of the 16 of 0.3 eV or more) and 0.42 eV (42% of a typical shift of 1 eV) in 38 lines counted from another element's or from a metal's Fermi level. Our marks are 25% with nine right signs in ten for each of the first two groups, and 0.5 eV for the third. By those, the first misses. Without GeO₂'s values, whose miss led us to change Ge's PAW file, the first group was 0.29 eV (26.6%) off, and the first misses. 49 more measured values have no calculated one. A measured peak's assignment to a bonding is itself often inferred, and some were measured on another shell, as Ga's and Ge's 3d. Of the shifts in the first two groups, O's 12 were 0.50 eV (32.1%) off. As a test of the frozen core, HSE06's shifts between gas molecules were set against all-electron ΔSCF in PySCF: O 1s was, on average over 15 shifts, 0.02 eV (1%) off. Each value is one atom's, in one small model, and atoms of one bonding differ by a few tenths of an eV in a glass. The core is frozen but for the hole."], "members": [{"member": "O190 in a stack of Hf₀.₅Zr₀.₅O₂/SiO₂ on Si(001), 0.9 Å into the amorphous SiO₂ from interface 2", "HSE06": -1.14, "r²SCAN": -1.17, "PBEsol": -1.15}, {"member": "O201 in a stack of ZrO₂/SiO₂ on Si(001), 2.0 Å into the amorphous SiO₂ from interface 2", "HSE06": -0.78, "r²SCAN": -0.84, "PBEsol": -0.79}, {"member": "O210 in a stack of ZrO₂/SiO₂ on Si(001), 0.4 Å into the amorphous SiO₂ from interface 3", "HSE06": -1.44, "r²SCAN": -1.47, "PBEsol": -1.4}, {"member": "O264 in a stack of Hf₀.₅Zr₀.₅O₂/SiO₂ on Si(001), 0.2 Å into the amorphous Hf₀.₅Zr₀.₅O₂ from interface 2", "HSE06": -1.64, "r²SCAN": -1.68, "PBEsol": -1.6}, {"member": "O264 in a stack of ZrO₂/SiO₂ on Si(001), 0.2 Å into the amorphous ZrO₂ from interface 2", "HSE06": -1.65, "r²SCAN": -1.69}, {"member": "O280 in a stack of ZrO₂/SiO₂ on Si(001), 0.1 Å into the amorphous ZrO₂ from interface 3", "HSE06": -1.07, "r²SCAN": -1.1}], "agreement": {"margin": 0.1, "all methods": {"on_each_member's_sign": {"agree": 6, "disagree": 0}, "on_each_pair's_order": {"agree": 13, "disagree": 0, "too_close_to_tell": 2}}, "r²SCAN against HSE06": {"on_each_member's_sign": {"agree": 6, "disagree": 0}, "on_each_pair's_order": {"agree": 13, "disagree": 0, "too_close_to_tell": 2}, "mean_difference": -0.0383, "mean_absolute_difference_as_percent_of_the_mean_size": 3.0, "mean_absolute_difference_in_changes_between_members_as_percent_of_their_mean_size": 3.0}, "PBEsol against HSE06": {"on_each_member's_sign": {"agree": 4, "disagree": 0}, "on_each_pair's_order": {"agree": 6, "disagree": 0}, "mean_difference": 0.015, "mean_absolute_difference_as_percent_of_the_mean_size": 2.0, "mean_absolute_difference_in_changes_between_members_as_percent_of_their_mean_size": 6.9}}}]}